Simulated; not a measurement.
{"film": "amorphous In–Zn oxide (In:Zn = 2:1)", "defect": "an oxygen vacancy", "method": "Plane-wave PAW DFT in VASP 6.6.1, with the potentials In_d, Ga_d_GW, Zn, O and H, at 450 eV, in a periodic amorphous cell of about 72 metal atoms, made self-consistent at the one k-point (¼, ¼, ¼). Each run begins with a rough one in PBEsol, which in a charged cell gives a BRMIX warning, as it starts from neutral atoms. Every run is a single point at a structure that r²SCAN relaxed in our DFT code, in a cell that a learned potential had quenched. A defect's structure is a minimum from a search about one site. It needn't be the lowest there, nor its charge the stable one. The cell has one defect for about 100 O, and a uniform background cancels any charge. Its O are matched to the perfect film's by the least movement, which also names any vacant site, and a distance from the defect is from the nearest of that site and its H. The O K edge is the absorption of X-rays by one O's 1s electron, in the dipole approximation, as the mean of three polarisations. The cell is made self-consistent, without spin, with a whole 1s electron or half of one taken from that O and from the cell, in the meta-GGA r²SCAN or LAK. With that density held, the empty levels are found at four special k-points. A line's energy is its level, plus the cost in total energy of the whole hole in the same functional, plus one constant for each method, which puts crystalline ZnO's highest peak at 537.6 eV, the median of seven published spectra, which span 1.1 eV. Lines are Gaussians, 1 eV wide at half height, and there are no vibrations or excitations of a second electron. Everything is for 528 to 548 eV. The edge is where the cross-section first reaches 0.25 Mb, the mean energy is weighted by it, and a peak is a maximum that stands out by 3% of the highest. An initial-state shift is the depth of r²SCAN's 1s level with no hole, less the mean in the perfect cell. For that, the levels of the half of the atoms that lie furthest from the defect are aligned with the perfect cell's. The O is the hydroxyl's, or at a vacancy the one within 4 Å whose level the vacancy changes most, up or down. It's compared with the O at the same site of the perfect film. A film's spectrum would be the mean over all its O. The initial-state shifts aren't corrected for the charged defect's periodic images or background. In, Ga and Zn count as bonded to O within 2.65, 2.35 and 2.5 Å, and to H within 2.45, 2.2 and 2.25, and H to O within 1.3.", "film's_making": "The film is modelled by 8 cubic, periodic and stoichiometric cells of 168 atoms, with no surface and no hydrogen of their own. A learned potential cooled each from a melt, at 30 K/ps from 1,900 to 700 K, at no pressure. Most compositions were cooled more slowly, but those like this one then tend to crystallise. r²SCAN relaxed the cells to zero pressure, though a cube keeps a shear stress of about 1 GPa, and aged them: it put a vacancy (neutral, and +2) or a proton at each O, or a hydride beside each metal atom, relaxed, undid that and relaxed again, and kept any form that was over 0.04 eV lower with no O–O or metal–metal bond. A wider search can still find lower ones. A sputtered or ALD film isn't made so, and its structure may differ.", "known_errors": "At three sites in r²SCAN with a whole hole, a 3×3×3 mesh in place of the four k-points changed the cross-section by 1% on average, and moved the edge and peaks by at most 0.1 eV, though a faint peak can come or go. No larger cell was tried, and no second code has repeated a spectrum.", "lab_check": "Six measured peaks of crystalline β-Ga₂O₃, In₂O₃ and Mg(OH)₂ were compared with our nearest ones. On the scale that we had fixed beforehand, from the highest peaks of ZnO and MgO, r²SCAN's with a whole hole were 1.0 eV off on average, or 30% of the peaks' spacing, which misses our bar of 15%. That matched different peaks of MgO, so after seeing the spectra we set the scale here on ZnO alone. On it the miss is 0.5 eV (15%) with a whole hole in either functional, which is no fresh test. Half a hole does as well on the oxides, but gives no separate first peak in the hydroxide. The heights weren't checked, and we found no measured spectrum of a film like these or of a defect.", "series": "O K edges: oxygen vacancies in amorphous In–Zn oxide (In:Zn = 2:1)", "cell": {"name": "cell 4, site 82", "atoms_with_no_defect": "In48 Zn24 O96", "side_Å": 13.02, "film's_density_g/cm³": 6.48}, "charge": "+2", "metals_about_the_vacant_site_in_the_perfect_film": "In3", "atoms_within_4_Å_of_the_defect_or_described_below,_by_their_numbers_in_this_cell,_xyz_in_Å": "the vacant site: 0.00 0.00 0.00; O 121: -1.53 1.02 -0.46; O 104: 0.25 -1.44 -1.33; O 161: 0.71 0.06 1.86; In 41: 1.50 -1.29 0.33; In 12: -0.29 1.74 1.03; In 18: -0.06 0.98 -2.02; O 129: 1.17 2.34 -0.51; O 74: 3.01 0.04 -0.45; In 19: -1.81 -2.07 -1.94; O 136: -2.78 -1.93 -0.07; In 10: -3.40 0.16 -0.10; O 107: -1.67 -0.24 -3.10; O 82: 1.58 0.31 -3.15; O 108: -1.77 1.46 2.72; O 86: 1.86 -2.67 1.86; In 14: -0.48 0.05 3.75; In 27: 1.05 -1.79 -3.33", "O": "atom 104", "is": "the most changed O within 4 Å", "neighbours_(and_how_many_O_each_metal_has)": "In at 2.08 Å (5 O), In at 2.18 Å (5 O), In at 2.24 Å (6 O), In at 2.53 Å (6 O)", "from_the_defect_Å": 1.98, "in_the_perfect_film": "In at 2.08 Å (5 O), In at 2.08 Å (5 O), In at 2.18 Å (6 O)", "moved_from_there_Å": 0.98, "initial-state_shift_in_r²SCAN_eV": 0.3, "of_which_the_change_from_the_perfect_film_eV": 0.51, "absorption_in_the_perfect_film": {"cross-section_in_Mb_at_every_0.5_eV_from_528_eV": {"r²SCAN, whole hole": "0.00 0.00 0.00 0.00 0.02 0.06 0.17 0.38 0.62 0.83 0.89 0.82 0.67 0.56 0.62 0.68 0.66 0.70 0.80 0.81 0.71 0.63 0.58 0.49 0.40 0.39 0.39 0.39 0.38 0.38 0.39 0.35 0.33 0.33 0.36 0.41 0.41 0.40 0.40 0.41 0.42", "r²SCAN, half a hole": "0.00 0.00 0.00 0.02 0.05 0.13 0.25 0.41 0.61 0.81 0.89 0.88 0.72 0.65 0.73 0.76 0.77 0.91 1.02 0.97 0.86 0.81 0.72 0.57 0.52 0.52 0.51 0.47 0.46 0.47 0.44 0.40 0.37 0.39 0.44 0.45 0.45 0.45 0.45 0.47 0.46", "LAK, whole hole": "0.00 0.00 0.00 0.00 0.02 0.07 0.19 0.39 0.61 0.80 0.84 0.79 0.68 0.58 0.61 0.65 0.63 0.69 0.77 0.76 0.67 0.61 0.57 0.48 0.39 0.37 0.38 0.39 0.38 0.38 0.38 0.35 0.32 0.32 0.36 0.41 0.40 0.39 0.39 0.39 0.41"}, "peaks_in_eV_(and_Mb)": {"r²SCAN, whole hole": "532.9 (0.89), 537.2 (0.82)", "r²SCAN, half a hole": "533.2 (0.90), 537.0 (1.02)", "LAK, whole hole": "532.8 (0.84), 537.2 (0.78), 545.7 (0.41)"}, "edge_eV": {"r²SCAN, whole hole": 531.21, "r²SCAN, half a hole": 530.98, "LAK, whole hole": 531.17}, "mean_energy_eV": {"r²SCAN, whole hole": 538.37, "r²SCAN, half a hole": 538.45, "LAK, whole hole": 538.36}}, "absorption_with_the_defect": {"cross-section_in_Mb_at_every_0.5_eV_from_528_eV": {"r²SCAN, whole hole": "0.00 0.00 0.00 0.00 0.01 0.05 0.15 0.39 0.71 0.99 1.10 0.95 0.75 0.55 0.47 0.61 0.83 0.84 0.75 0.65 0.59 0.55 0.48 0.42 0.42 0.46 0.46 0.41 0.34 0.28 0.28 0.29 0.29 0.32 0.37 0.41 0.40 0.36 0.32 0.31 0.32", "r²SCAN, half a hole": "0.00 0.00 0.00 0.01 0.04 0.10 0.23 0.43 0.70 1.04 1.18 1.10 0.86 0.59 0.58 0.79 0.96 0.99 0.93 0.84 0.80 0.71 0.58 0.54 0.59 0.62 0.57 0.47 0.37 0.34 0.35 0.33 0.34 0.38 0.44 0.46 0.43 0.37 0.35 0.35 0.35", "LAK, whole hole": "0.00 0.00 0.00 0.00 0.02 0.06 0.17 0.42 0.73 0.99 1.05 0.90 0.72 0.56 0.48 0.61 0.81 0.80 0.71 0.62 0.56 0.53 0.46 0.40 0.41 0.44 0.45 0.40 0.33 0.29 0.29 0.30 0.29 0.32 0.37 0.41 0.39 0.34 0.31 0.30 0.31"}, "peaks_in_eV_(and_Mb)": {"r²SCAN, whole hole": "532.9 (1.10), 536.2 (0.86), 540.7 (0.47), 545.7 (0.42)", "r²SCAN, half a hole": "533.0 (1.18), 536.4 (0.99), 540.4 (0.62), 545.4 (0.46)", "LAK, whole hole": "532.8 (1.06), 536.2 (0.83), 540.8 (0.46), 545.6 (0.41)"}, "edge_eV": {"r²SCAN, whole hole": 531.26, "r²SCAN, half a hole": 531.06, "LAK, whole hole": 531.2}, "mean_energy_eV": {"r²SCAN, whole hole": 537.98, "r²SCAN, half a hole": 538.0, "LAK, whole hole": 537.96}}, "change_from_the_perfect_film_eV": {"edge": {"r²SCAN, whole hole": 0.04, "r²SCAN, half a hole": 0.07, "LAK, whole hole": 0.03}, "mean energy": {"r²SCAN, whole hole": -0.39, "r²SCAN, half a hole": -0.45, "LAK, whole hole": -0.4}}, "run_times": ["r²SCAN ground state, with core levels and field gradients, in VASP, 2 runs (167 to 168 atoms): 565 to 707 s each on 16 vCPUs (AMD EPYC, Intel Xeon).", "r²SCAN single point with a core hole, and its absorption at that density, in VASP, 2 runs (167 to 168 atoms): 1,931 to 1,990 s each on 16 vCPUs (AMD EPYC, Intel Xeon).", "r²SCAN single point with half a core hole, and its absorption at that density, in VASP, 2 runs (167 to 168 atoms): 2,406 to 2,560 s each on 16 vCPUs (AMD EPYC).", "LAK single point with a core hole, and its absorption at that density, in VASP, 2 runs (167 to 168 atoms): 1,732 to 5,657 s each on 16 vCPUs (AMD EPYC, Intel Xeon).", "LAK ground state, with core levels and field gradients, in VASP, 2 runs (167 to 168 atoms): 608 to 789 s each on 16 vCPUs (Intel Xeon)."]}